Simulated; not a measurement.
{"formula": "Sc3CrRu4", "space_group": "P4/mmm", "property": "Mössbauer parameters", "of": {"nucleus": "99Ru"}, "method": {"name": "r²SCAN", "program": "dft", "known_error": "In our tests its isomer shifts missed 11 measured ones by 0.06 mm/s on average, of a range of 1.9."}, "notes": ["The parameters are for atoms at rest. Velocities are for the γ ray of 89.4 keV. The coupling is eQVzz, for the excited level's tabulated quadrupole moment Q of +231 mb (Stone, IAEA, INDC(NDS)-0833, 2021). A site's number counts its element's sites in the structure's order.", "The hyperfine field rests on the calculated magnetic order, leaves out its orbital and dipolar parts, which can be as large, and isn't given as a value. In our tests on two oxides, with parallel spins, it was 0.9 and 2.9 times the measured one.", "The isomer shift is against Ru metal, from the density at the nucleus by a straight line that is fitted to the measured shifts of 11 sites. Four of those are complex ions, which we calculated in salts of our own choice. We haven't compared this nucleus's calculated couplings with measured ones.", "The gradients are those of the magnetic state, whose order, uneven filling of the orbitals or slight distortion can give a site a gradient or an asymmetry that the structure's symmetry forbids.", "The remaining notes are on the crystal's structure and ground state.", "r²SCAN puts the magnetic metals Cr, Fe and Co too low in energy beside many of their compounds, so one that has been made can seem unstable, most of all where that element is among its competing phases.", "r²SCAN can give a metal moments that are too large, or that the real one lacks, and can choose the wrong order."], "values": {"sites": {"Ru1": {"isomer_shift_mm_per_s": -0.08, "quadrupole_coupling_mm_per_s": 0.1, "Vzz_1e21_V_per_m2": 1.33, "asymmetry": 0.2, "Vzz_axis": "along c", "contact_hyperfine_field_T": null}, "Ru2": {"isomer_shift_mm_per_s": -0.08, "quadrupole_coupling_mm_per_s": -0.22, "Vzz_1e21_V_per_m2": -2.79, "asymmetry": 0.53, "Vzz_axis": "along c (towards a neighbouring Ru)", "contact_hyperfine_field_T": null}}, "mean_isomer_shift_mm_per_s": -0.08}, "structure": {"cell": {"a": 3.13, "c": 12.621}, "sites": [["Sc", "1a", 0, 0, 0], ["Sc", "2g", 0, 0, 0.2546], ["Cr", "1b", 0, 0, 0.5], ["Ru", "2h", 0.5, 0.5, 0.1292], ["Ru", "2h", 0.5, 0.5, 0.3881]], "relaxed_in": "r²SCAN", "starting_structure": "a calculated one from the Alexandria database"}, "ground_state": {"method": "r²SCAN", "program": "dft", "energy_above_hull_meV_per_atom": 46, "magnetic_order": "antiferromagnetic"}, "notes_on_the_results": {"notes": ["At Ru1, a coarser mesh of k-points changes the quadrupole coupling by 0.01 mm/s.", "At Ru1 the calculation gives a contact hyperfine field of zero.", "At Ru2 the calculation gives a contact hyperfine field of zero.", "By Löwdin's projections, Ru1's d orbitals hold 7.62 electrons, and dxy + dx²−y² − (dxz + dyz)/2 − dz² is +0.02, with z along the axis of Vzz; Ru2's d orbitals hold 7.46 electrons, and dxy + dx²−y² − (dxz + dyz)/2 − dz² is −0.07, with z along the axis of Vzz. These counts move charge from anions to cations, so they compare only between sites with like neighbours, and to about 0.03 electron. A positive imbalance makes Vzz more positive, but uneven p orbitals, which aren't counted, often outweigh it."]}, "run_times": {"this_property": ["r²SCAN single point with electric field gradients, 2 runs (16 atoms, spin-polarised): 36 s (360 k-points) and 59 s (768 k-points) on 16 vCPUs (AMD EPYC).", "r²SCAN single point (16 atoms, 360 k-points, spin-polarised): 47 s on 16 vCPUs (AMD EPYC).", "Together these used 38 vCPU-minutes."]}}